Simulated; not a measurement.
{"formula": "CaLa2I6", "space_group": "C2/m", "property": "orbital make-up of the electronic states", "method": {"name": "r²SCAN+rVV10, with Löwdin's projections of the states", "program": "our DFT code", "known_error": "In our tests on 61 crystals, our DFT code and VASP agreed within 0.05 eV on a centre and 1 point on a share nine times in ten, but another choice of orbitals often changes a share by 10 to 60% of itself, and typically moves a centre by 0.1 eV, or by 0.3 for an early metal's d and 0.7 for a metal's p."}, "notes": ["Our DFT code projects the states on free atoms' orbitals, made orthogonal by Löwdin's method, and our own script averages over energy, so counts and shares are approximate.", "A shell's centre is the mean energy of the middle 80% of its filled states, over all its element's atoms, and its marks are the means around their 10% and 90% points. Its count includes its share of the bonds, so a formally empty shell has one too.", "Energies are from the valence-band top, and states are counted down to −12 eV, or −17 for La 5d and I 5p. A shell may have gaps between its marks, so its centre is a mean and needn't be a level. Weight in a distant band can pull a mark far out, and the centre too.", "The shares of the highest filled and the lowest empty state are means over any states that are degenerate with them. Those within 0.3 eV can differ, since a flatter band nearby can outweigh that state.", "The rest of the states lies in shells that aren't named, such as most elements' outer s, or in no orbital, as between the atoms. Most metals' empty p shells aren't projected on, so their neighbours' counts and shares take in part of that weight.", "The empty d shell of Ca is projected on for the shares, and not for the counts.", "The d shells of Ca and La are wide enough to take in part of the neighbours' states, so their weight in the filled states can be too high.", "The f shell of La is empty in the free atom, so its count is mixed in from other states, and its weight in the filled states depends much on the projection.", "r²SCAN puts the empty f levels of La too low, so their share of the lowest empty states can be too high.", "These states are calculated without spin–orbit coupling, which would split I 5p.", "The remaining notes are on the crystal's structure and ground state.", "r²SCAN+rVV10 can choose the wrong magnetic order, or give one to a crystal that really has none."], "caution": "The crystal's structure or ground state is in some doubt; see the notes after the results.", "structure": {"cell": {"a": 16.733, "b": 4.317, "c": 10.631, "beta": 106.58}, "sites": [["Ca", "2a", 0, 0, 0], ["La", "4i", 0.3171, 0, 0.6398], ["I", "4i", 0.0294, 0, 0.3049], ["I", "4i", 0.3242, 0, 0.3366], ["I", "4i", 0.3612, 0, 0.9655]], "relaxed_in": "r²SCAN+rVV10", "starting_structure": "a calculated one from the Alexandria database"}, "values": {"filled_shells": {"La 5d": {"electrons_per_atom": 2.1, "centre_eV": null, "lower_mark_eV": null, "upper_mark_eV": -0.2}, "La 4f": {"electrons_per_atom": 0.2, "centre_eV": -2.18, "lower_mark_eV": -4.1, "upper_mark_eV": -0.2}, "I 5p": {"electrons_per_atom": 5.4, "centre_eV": -3.81, "lower_mark_eV": -4.8, "upper_mark_eV": -3.0}}, "shares_within_0.3_eV_of_the_valence_band_top_percent": {"La 5d": 69, "I 5p": 13, "La 4f": 8, "Ca 3d": 1, "the rest": 10}, "shares_within_0.3_eV_of_the_conduction_band_bottom_percent": {"La 5d": 78, "La 4f": 11, "I 5p": 7, "Ca 3d": 1, "the rest": 4}, "shares_of_the_highest_filled_state_percent": {"La 5d": 64, "I 5p": 17, "La 4f": 8, "Ca 3d": 1, "the rest": 10}, "shares_of_the_lowest_empty_state_percent": {"La 5d": 86, "I 5p": 7, "Ca 3d": 1, "La 4f": 1, "the rest": 4}}, "ground_state": {"method": "r²SCAN+rVV10", "program": "our DFT code", "energy_above_hull_meV_per_atom": 28, "magnetic_order": "antiferromagnetic", "kind_of_order_is_decided_in_this_method": false}, "notes_on_the_results": {"notes": ["Part of La 5d lies far down, among the s bands, which pull its lower mark down to −8.9 eV, and can pull its centre too, which comes out at −2.80 eV, so neither is given as a value.", "The remaining notes are on the crystal's structure and ground state.", "The magnetic order is undecided, since the lowest states are too close to rank with confidence.", "The gap depends on the order: in r²SCAN+rVV10 and on the same k-points, another state, with a net moment of 2.0 μB per formula unit, has a gap that is 0.12 eV narrower.", "The ground state's band edges weren't searched for again with spin–orbit coupling, so its gap with that may be too wide.", "In r²SCAN+rVV10, a gap as narrow as this crystal's is often half the real one, or less."]}, "run_times": {"this_property": ["Our DFT code, r²SCAN+rVV10 single point with density of states, 2 runs (18 atoms, 63 k-points, 312-point k-mesh for the density of states, spin-polarised): 3.1 to 4.0 min each on 16 vCPUs (Intel Xeon).", "Of these, the runs added for the analysis of the shells (methods run: r²SCAN+rVV10) used 50 vCPU-minutes.", "Of these, the runs added for the analysis of the band edges (methods run: r²SCAN+rVV10) used 64 vCPU-minutes.", "A calculation may also rest on runs that weren't added for it."]}}